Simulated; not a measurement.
{"formula": "ZrAg", "space_group": "P4/nmm", "property": "relaxed structure and ground state", "method": {"name": "optB88-vdW", "program": "VASP 6.6.1", "in_general": "The crystal is relaxed with density functional theory in VASP, a plane-wave PAW code, using optB88-vdW, a nonlocal van der Waals functional, with spin. DFT starts from a learned potential's guess (PET-MAD or PET-OMat) where that lies near the starting structure, and from the starting structure too where the guess goes far. A few collinear magnetic orders are tried wherever a moment survives, and the relaxation keeps the starting symmetry unless such an order lowers it. All this is at 0 K, for perfectly ordered crystals, without zero-point energy, spin–orbit coupling or a Hubbard U. VASP gives the energies, forces and stresses, and our own optimiser moves the atoms and the cell, with the stress corrected for the finite cutoff."}, "structure": {"origin_choice": 2, "cell": {"a": 3.489, "c": 6.606}, "sites": [["Zr", "2c", 0.25, 0.25, 0.1429], ["Ag", "2c", 0.25, 0.25, 0.6154]], "relaxed_in": "optB88-vdW", "starting_structure": "a measured one from the Crystallography Open Database", "before_relaxation": {"space_group": "P4/nmm", "origin_choice": 2, "cell": {"a": 3.468, "c": 6.603}, "sites": [["Zr", "2c", 0.25, 0.25, 0.145], ["Ag", "2c", 0.25, 0.25, 0.605]]}}, "values": {"volume_Å3_per_atom": 20.11, "density_g_per_cm3": 8.22, "formation_energy_eV_per_atom": -0.15, "band_gap_eV": 0.0, "magnetic_order": "none"}, "measured": ["Measured at an unlisted temperature: a = 3.468 Å and c = 6.603 Å (Acta Chemica Scandinavica, 1952; COD 1509569). The relaxed volume is 1.3% larger. In the measured cell, the relaxed fractional coordinates put every atom within 0.07 Å of its measured place."], "notes_on_the_results": {"notes": ["Relaxed ZrAg: space group P4/nmm, 4 atoms in the primitive cell, 20.11 Å³ per atom, 8.22 g/cm³", "Neighbours: Zr has 6 Ag (4 at 2.94, 1 at 3.12 and 1 at 3.48 Å) and 8 Zr (4 at 3.11 and 4 at 3.49 Å). Ag has 4 Ag at 2.90 Å and 6 Zr (4 at 2.94, 1 at 3.12 and 1 at 3.48 Å).", "Formation energy: −0.150 eV per atom, from hcp Zr (space group P6_3/mmc) and fcc Ag (space group Fm-3m).", "Magnetism: no moments. No lower state came from starting with parallel spins.", "Band gap (optB88-vdW): none, so it is a metal. The density of states at the Fermi level, averaged over about 0.1 eV, is 0.58 per eV per atom."]}, "run_times": {"this_calculation": ["VASP, optB88-vdW single point, 3 runs (4 atoms, light settings): from 20 s (294 k-points) to 38 s (294 k-points, spin-polarised) on 16 vCPUs, summing to 81 s.", "The learned potential PET-OMat, finite-difference Hessian to precondition DFT's relaxation, 2 runs (4 atoms): 8 to 10 s each on 4 vCPUs (Intel Xeon).", "VASP, optB88-vdW relaxation, 2 runs (4 atoms): 92 s (216 k-points, 4 steps) and 3.5 min (1,352 k-points, 3 steps) on 16 vCPUs.", "VASP, optB88-vdW single point with band energies (4 atoms, 512 k-points, bands at 148 k-points): 48 s on 16 vCPUs (AMD EPYC).", "Together these used 1.9 vCPU-hours."]}}